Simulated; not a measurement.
{"property": "core-level binding energies and their shifts (XPS)", "surface": "bare Cu₂O(111)", "species": "The face's own top atoms, with nothing added.", "structure_from": "r²SCAN+rVV10 in our DFT code relaxed it.", "series": ["Core levels of bare oxides, changing the oxide"], "slab": "The slab was cut from the bulk crystal, with 4 trilayers, of which the lowest 2 are held. Its back is bare and relaxed. Here its cell has 32 O and 64 Cu in all, on 1.24 nm². This is the stoichiometric face, whose singly bonded Cu have sunk sideways, 1.6 Å from their sites, and move easily. A face without them may be more stable, and wasn't tried. The clean face is metastable, as a rearranged form of a slab of 96 atoms lies about 0.1 eV lower in r²SCAN+rVV10.", "definition": "A binding energy is the energy that takes one electron out of that atom's core shell, with the other electrons relaxed and the nuclei held, as in the main line of an X-ray photoelectron spectrum (XPS). It counts from the clean face's vacuum level, with the substrate's own lines held where they are on the clean face, as spectra are aligned in practice. A measured spectrum counts from the sample's Fermi level, and so lies several eV lower, so it's the distances between the lines here, the substrate's included, that compare with one. A shift is this line less the other, so that a positive one is a higher binding energy. Its initial-state part is the change in the depth of the shell's Kohn–Sham level without a hole, and its final-state part is the rest, which is negative where the hole is better screened. Satellites, multiplets and vibrations are left out.", "method": "Plane-wave PAW DFT in VASP 6.6.1, in r²SCAN, HSE06 and PBEsol, all on that one structure, with a cutoff of 450 eV, real-space projectors, Gaussian smearing of 0.05 eV, the Γ point, and the Coulomb kernel cut off across the vacuum. The PAW files are O and Cu. Each energy is the difference of two self-consistent total energies, with and without the hole (ΔSCF). The hole is spherical and has no spin, and the rest of the core is frozen. The runs have no spin. The electron leaves the slab. Our own classical correction turns the thin slab, with a hole in every cell, into a thick solid with one hole. It treats the hole as a charge in a layered dielectric (after Komsa and Pasquarello, Phys. Rev. Lett. 110, 095505, 2013), whose permittivity is the slab's own answer to a field in r²SCAN. With a hole the bands' fillings are held, with few or no empty bands, so VASP's warnings of too few bands and of their order are expected. The energy is minimised until a step gains under 3 meV, or for at most 16 steps (twice, if those still gain over 30), in PBEsol from the ground state's orbitals, and then in each other functional from the last one's. That aims at the state which grows out of the ground state, though where the hole pulls an empty level down, electrons can drift into it. Charges are Bader's, from critic2, and count the hole's own. They're only a rough guide to a shift, since a hole makes its atom's basin swell, and the border between two atoms of one element moves easily. A bond here is a distance within about 0.4 Å of the sum of two covalent radii.", "scale": "The calculation gives only differences, so each functional is made to match one measured line of each element, which no shift depends on: O 1s at 539.9 eV in H2O gas (as given by Ozaki et al., 2016); Cu 2p3/2 at 932.7 eV from the Fermi level in copper (as given by the X-Ray Data Booklet), with HSE06 made to match r²SCAN on Cu(hfac)(vtms) gas instead. ", "known_errors": "Our lab check was on OH, water and small molecules on oxides, half of them on TiO₂. r²SCAN missed 14 measured shifts between two lines of one element in one sample by 0.30 eV on average, or 11% of their mean size (HSE06 by 0.31 eV and PBEsol by 0.29 eV), and by 1.1 at most, and had the right sign in 14 of the 14 of 0.2 eV or more. It missed 4 distances between lines of unlike elements by 0.34 eV on average, or 0.16% (HSE06 by 0.26 eV and PBEsol by 0.53 eV), and by 0.5 at most. That met our own marks. It had no case like this one, with such a species on this sort of substrate, so these values' errors may be larger. A transition metal's own line in a compound is less sure: r²SCAN missed 6 measured shifts of Ti, Cr, Fe and Co between gases by 0.45 eV on average, or 18% (HSE06 by 0.30 eV). The scale of Cu is set in a metallic crystal, and carries over to other materials less well. On such scales r²SCAN's binding energies of gases were off from measurements by -0.1 to +0.1 eV for Sn, -1.2 to -0.3 eV for Ti, -1.1 to -0.3 eV for Cr, +0.3 to +0.4 eV for Fe and +0.2 to +0.9 eV for Co (at most 0.3%), and no other element was tested. A distance between such a line and another element's has that error too, and shifts between like compounds should be surer. On the molecules by which we chose the PAW files, r²SCAN's shifts differed on average from those of all-electron PySCF, whose whole core relaxes, by 0.03 eV for O (2%; 8 molecules; 0.05 eV in the final-state part alone) and 0.09 eV for Cu (16%; 3 molecules; 0.10 eV in the final-state part alone). In tests on a few insulators and semiconductors, a line moved by 0.03 eV on average and 0.16 at most with the holes twice as far apart, at the same coverage (21 holes, in PBEsol); by 0.03 eV on average and 0.10 at most with a thicker slab (9 holes, in PBEsol); by 0.01 eV on average and 0.08 at most with a finer k-mesh (15 holes, in PBEsol); by 0.03 eV on average and 0.13 at most with a cutoff of 600 eV and exact projectors (9 holes, in r²SCAN). Between our thin slabs of one compound, the distance of the substrate's own lines from each other varies by up to about 0.4 eV (0.7 in SrTiO₃). A line also depends on its structure: bonds 0.02 Å shorter moved one molecule's Hf 4f by 0.22 eV.", "substrate": {"about": "Its own lines are of a hole on one atom near the clean slab's middle, which is only 4 Å under its outermost atoms, moved by their initial-state shifts to the mean of that element's atoms there.", "binding_energy_eV": {"Cu 2p3/2": {"r²SCAN": 937.39, "HSE06": 937.46, "PBEsol": 937.4}, "O 1s": {"r²SCAN": 535.73, "HSE06": 535.67, "PBEsol": 536.01}}, "standard_deviation_of_those_atoms'_levels_in_r²SCAN_eV": {"Cu": 0.1, "O": 0.0}, "electronic_permittivity_in_the_slab's_middle_in_r²SCAN": 9.9}, "lines": [{"line": "O 1s", "atom": "O1", "which_is": "O bonded to 3 Cu", "atoms_like_it_with_itself": 4, "bond_lengths_ang": {"Cu": [1.8, 1.8, 1.8]}, "height_over_the_clean_face's_outermost_heavy_atom_ang": 0.0, "binding_energy_eV": {"r²SCAN": 535.11, "HSE06": 534.98, "PBEsol": 535.43}, "shifts": [{"from": "the substrate's own line", "eV": {"r²SCAN": -0.62, "HSE06": -0.69, "PBEsol": -0.58}, "initial-state_part_in_r²SCAN_eV": -0.7, "final-state_part_in_r²SCAN_eV": 0.08}], "in_r²SCAN": {"bader_charge_without_and_with_the_hole_e": [-1.03, -0.69], "correction_for_the_hole's_images_already_included_eV": 2.11}}, {"line": "Cu 2p3/2", "atom": "Cu2", "which_is": "Cu bonded to 2 O", "atoms_like_it_with_itself": 12, "bond_lengths_ang": {"O": [1.8, 1.84]}, "height_over_the_clean_face's_outermost_heavy_atom_ang": -0.7, "doubt": "Its energy was slow to settle, probably as electrons drifted into a level that the hole pulls down. So every functional's value may include some or all of that transfer, and a measured line may be split, or lie higher. ", "binding_energy_eV": {"r²SCAN": 937.66, "HSE06": 937.77, "PBEsol": 937.68}, "shifts": [{"from": "the substrate's own line", "eV": {"r²SCAN": 0.27, "HSE06": 0.31, "PBEsol": 0.28}, "initial-state_part_in_r²SCAN_eV": 0.26, "final-state_part_in_r²SCAN_eV": 0.01}], "in_r²SCAN": {"bader_charge_without_and_with_the_hole_e": [0.6, 1.13], "range_of_the_like_atoms'_initial-state_shifts_from_this_one_eV": [-0.28, 0.26], "correction_for_the_hole's_images_already_included_eV": 2.06}}, {"line": "O 1s", "atom": "O3", "which_is": "O bonded to 4 Cu", "atoms_like_it_with_itself": 4, "bond_lengths_ang": {"Cu": [1.83, 1.84, 1.85, 1.87]}, "height_over_the_clean_face's_outermost_heavy_atom_ang": -1.1, "binding_energy_eV": {"r²SCAN": 536.13, "HSE06": 536.12, "PBEsol": 536.41}, "shifts": [{"from": "the substrate's own line", "eV": {"r²SCAN": 0.4, "HSE06": 0.45, "PBEsol": 0.4}, "initial-state_part_in_r²SCAN_eV": 0.25, "final-state_part_in_r²SCAN_eV": 0.15}], "in_r²SCAN": {"bader_charge_without_and_with_the_hole_e": [-1.09, -0.74], "correction_for_the_hole's_images_already_included_eV": 2.04}}, {"line": "Cu 2p3/2", "atom": "Cu4", "which_is": "Cu bonded to O", "atoms_like_it_with_itself": 4, "bond_lengths_ang": {"O": [1.91]}, "height_over_the_clean_face's_outermost_heavy_atom_ang": -1.2, "binding_energy_eV": {"r²SCAN": 937.54, "HSE06": 937.76, "PBEsol": 937.51}, "shifts": [{"from": "the substrate's own line", "eV": {"r²SCAN": 0.15, "HSE06": 0.29, "PBEsol": 0.12}, "initial-state_part_in_r²SCAN_eV": -0.52, "final-state_part_in_r²SCAN_eV": 0.67}], "in_r²SCAN": {"bader_charge_without_and_with_the_hole_e": [0.31, 0.8], "correction_for_the_hole's_images_already_included_eV": 2.03}}, {"line": "O 1s", "atom": "O5", "which_is": "O bonded to 4 Cu", "atoms_like_it_with_itself": 4, "bond_lengths_ang": {"Cu": [1.85, 1.85, 1.88, 1.91]}, "height_over_the_clean_face's_outermost_heavy_atom_ang": -2.5, "binding_energy_eV": {"r²SCAN": 535.58, "HSE06": 535.51, "PBEsol": 535.87}, "shifts": [{"from": "the substrate's own line", "eV": {"r²SCAN": -0.16, "HSE06": -0.16, "PBEsol": -0.14}, "initial-state_part_in_r²SCAN_eV": -0.09, "final-state_part_in_r²SCAN_eV": -0.07}], "in_r²SCAN": {"bader_charge_without_and_with_the_hole_e": [-1.09, -0.75], "correction_for_the_hole's_images_already_included_eV": 1.99}}], "agreement_of_the_functionals": {"shifts_whose_sign_they_agree_on": 5, "shifts_whose_sign_they_disagree_on": 0, "their_mean_span": "0.08 eV, or 25% of the shifts' mean size"}, "structure": {"about": "In Å, with z along the outward normal. The atoms with lines are numbered, and the slab's nearest atoms follow.", "cell_ang": [[11.965, 0.0, 0.0], [-5.982, 10.362, 0.0], [0.0, 0.0, 19.0]], "atoms": ["O1 0.00 0.00 0.00", "Cu2 1.50 -0.74 -0.68", "O3 5.71 3.45 -1.10", "Cu4 3.17 1.06 -1.20", "O5 -3.15 2.45 -2.46", "Cu -1.47 -0.82 -0.61", "Cu -0.25 1.65 -0.69", "Cu 4.19 4.36 -0.62", "O 2.99 -1.73 -1.09", "Cu 7.21 4.45 -0.67", "Cu -4.62 1.59 -3.17", "Cu -3.14 4.17 -3.13", "Cu 5.74 1.65 -0.69", "Cu 5.81 3.96 -2.90", "Cu -1.64 1.67 -3.27", "O 2.84 2.45 -2.46", "Cu -2.81 1.05 -1.20", "Cu 4.51 -0.82 -0.62", "Cu 4.35 1.67 -3.27", "Cu 2.94 -1.22 -2.89", "Cu 1.36 1.59 -3.17", "Cu 5.53 6.24 -1.20", "Cu -0.12 -1.01 -3.13", "Cu -1.79 4.36 -0.62", "O -0.14 -2.73 -2.46", "Cu 2.97 -3.53 -0.69", "O 5.98 0.00 0.00", "Cu -3.11 0.83 -5.31", "O -0.27 3.45 -1.10"]}, "run_times": ["the ground state of a slab in VASP, in PBEsol and then r²SCAN and then HSE06, with its answer to a field (96 atoms): 2,004 s on 16 vCPUs (Intel Xeon).", "a core hole of a slab in VASP, in PBEsol and then r²SCAN and then HSE06, 7 runs (96 atoms): 1,807 to 3,021 s each on 16 vCPUs (AMD EPYC, Intel Xeon)."]}